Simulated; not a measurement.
{"formula": "Y2Pt9Sb", "space_group": "P4/mmm", "property": "electric field gradients and quadrupole couplings", "method": {"name": "r²SCAN", "program": "dft", "known_error": "These runs use's own PAW data, which differ from the ground state's."}, "notes": ["The gradients are for atoms at rest. Vzz is the tensor's principal value of largest size. A coupling is the size of eQVzz/h, for the isotope's tabulated quadrupole moment Q (Stone, IAEA, INDC(NDS)-0833, 2021). A site's number counts its element's sites in the structure's order.", "Spin–orbit coupling is left out, which can move the gradients at and beside Pt and Sb. In our tests it moved some heavy elements' by next to nothing, and Bi's in Bi₂Se₃ by over half."], "caution": "Some of these results are doubtful; see the notes after them.", "values": {"sites": {"Y": {"Vzz_1e21_V_per_m2": 0.64, "asymmetry": 0.0}, "Pt1": {"Vzz_1e21_V_per_m2": -20.8, "asymmetry": 0.0, "Vzz_axis": "along c"}, "Pt2": {"Vzz_1e21_V_per_m2": -11.1, "asymmetry": 0.11, "Vzz_axis": "at right angles to c"}, "Pt3": {"Vzz_1e21_V_per_m2": -11.0, "asymmetry": 0.0, "Vzz_axis": "along c"}, "Pt4": {"Vzz_1e21_V_per_m2": -14.0, "asymmetry": 0.08, "Vzz_axis": "at right angles to c"}, "Sb": {"Vzz_1e21_V_per_m2": 0.46, "asymmetry": 0.0, "isotope": "121Sb", "quadrupole_coupling_size_MHz": 6.09, "highest_NQR_line_MHz": 1.83}}}, "structure": {"cell": {"a": 4.083, "c": 12.221}, "sites": [["Y", "2g", 0, 0, 0.3343], ["Pt", "1c", 0.5, 0.5, 0], ["Pt", "2e", 0, 0.5, 0.5], ["Pt", "2h", 0.5, 0.5, 0.3291], ["Pt", "4i", 0, 0.5, 0.1616], ["Sb", "1a", 0, 0, 0]], "relaxed_in": "r²SCAN", "starting_structure": "a calculated one from the Alexandria database"}, "ground_state": {"method": "r²SCAN", "program": "dft", "energy_above_hull_meV_per_atom": 47, "magnetic_order": "none"}, "notes_on_the_results": {"notes": ["By Löwdin's projections in the DFT code, Pt1's d orbitals hold 9.09 electrons, and dxy + dx²−y² − (dxz + dyz)/2 − dz² is −0.01, with z along the axis of Vzz; Pt2's d orbitals hold 9.02 electrons, and dxy + dx²−y² − (dxz + dyz)/2 − dz² is +0.05, with z along the axis of Vzz; Pt4's d orbitals hold 9.06 electrons, and dxy + dx²−y² − (dxz + dyz)/2 − dz² is +0.02, with z along the axis of Vzz. These counts move charge from anions to cations, so they compare only between sites with like neighbours, and to about 0.03 electron. A positive imbalance makes Vzz more positive, but uneven p orbitals, which aren't counted, often outweigh it.", "The gradient at Pt1, Pt2, Pt3 and Pt4 is what is left of large parts that cancel.", "At Y and Sb, a coarser mesh of k-points may change the gradient by up to a quarter, or by 0.04 × 10²¹ V/m² where it is small.", "We haven't compared a gradient at Pt1, Pt2, Pt3 and Pt4 with measurement, so the known error doesn't cover it."]}, "run_times": {"this_property": ["r²SCAN single point with electric field gradients (12 atoms, 968 k-points): 36 s on 4 vCPUs (Intel Xeon).", "r²SCAN single point with electric field gradients on a coarser k-mesh as a check (12 atoms, 432 k-points): 60 s on 4 vCPUs (Intel Xeon).", "r²SCAN single point (12 atoms, 432 k-points): 63 s on 4 vCPUs (Intel Xeon).", "Together these used 11 vCPU-minutes."]}}